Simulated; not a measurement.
{"formula": "Sr4PCl5", "space_group": "Immm", "property": "refractive index and optical absorption", "method": {"name": "r²SCAN+rVV10 by independent particles, moved to HSE06's gap, without excitons, local fields, phonons or spin–orbit coupling", "program": "dft", "known_error": "In our tests on 54 crystals with direct gaps over 1.2 eV, it missed the refractive index measured below the gap by 3% on average, while Abbe numbers were about a quarter too high, and absorption near the edge was often only half the measured."}, "notes": ["The onsets share the error of HSE06's gap. In our tests on 150 semiconductors to which it gave 1 to 4 eV, HSE06 missed the measured gap by 0.3 eV on average, and was up to about 1 eV too narrow in ionic ones.", "The remaining notes are on the crystal's structure and ground state.", "The gap of a halide in r²SCAN+rVV10 is typically 25 to 35% too narrow, by our tests."], "caution": "The crystal's structure or ground state is in some doubt; see the notes after the results.", "structure": {"cell": {"a": 4.444, "b": 7.999, "c": 16.793}, "sites": [["Sr", "4g", 0, 0.2534, 0], ["Sr", "4i", 0, 0, 0.3168], ["P", "2c", 0.5, 0.5, 0], ["Cl", "2b", 0, 0.5, 0.5], ["Cl", "8l", 0, 0.2508, 0.1729]], "relaxed_in": "r²SCAN+rVV10", "starting_structure": "a calculated one from the Alexandria database"}, "values": {"refractive_index_at_long_wavelengths": 1.9, "electronic_permittivity": 3.6, "refractive_index_at_589_nm": 1.99, "refractive_index_at_589_nm_by_polarisation": {"along a": 2.04, "along b": 1.95, "along c": 1.98}, "birefringence_at_long_wavelengths": 0.047, "birefringence_at_589_nm": 0.096, "abbe_number": null, "onset_of_direct_absorption_at_1_per_μm_eV": 2.71, "onset_above_band_gap_eV": 0.02, "onset_of_direct_absorption_at_10_per_μm_eV": 3.72, "direct_absorption_at_589_nm_per_μm": 0, "efficiency_of_an_ideal_solar_cell_0.5_μm_thick_by_direct_absorption_percent": 8.5}, "ground_state": {"method": "r²SCAN+rVV10", "program": "dft", "energy_above_hull_meV_per_atom": 28, "magnetic_order": "none"}, "notes_on_the_results": {"notes": ["Every transition is moved up by 0.54 eV, which makes the least direct gap 2.69 eV, as in HSE06. That is also its band gap.", "The transition across r²SCAN+rVV10's least direct gap, at Γ, is allowed: its Kane energy 2|p|²/m is 1.29 eV, as a mean over polarisations (3.9 along a, 0.00 along b and 0.00 along c).", "Some polarisation reaches 1 per μm at 2.69 eV, and at 3.55 eV all of them do, a spread of 0.86 eV. By axis, it is first reached at 2.69 eV along a, 2.96 eV along b and 3.55 eV along c.", "Up to 10 eV, the mean ε₂, smoothed by 0.1 eV, has peaks of 2.9 at 4.2 eV, 3.3 at 7.9 eV and 3.8 at 9.5 eV.", "The mean index rises by 0.1087 from 656 to 486 nm, for an Abbe number of 9.1, which doesn't count, since the crystal absorbs at or near those wavelengths.", "Sunlight (AM1.5G) offers 4.1 mA/cm² above the band gap of 2.69 eV, of which a film 500 nm thick on a mirror, with no reflection at its front, absorbs 3.9. With only the radiative loss of a perfect absorber with that gap, a film's efficiency would be 8.5%.", "The remaining notes are on the crystal's structure and ground state.", "The crystal's relaxation moved far from the starting structure.", "The crystal's relaxation began in space group C2/m with 10 atoms in the primitive cell, and ended within 0.03 Å of the higher symmetry of space group Immm."]}, "run_times": {"this_property": ["HSE06 single point with band energies (10 atoms, 36 k-points, bands at 5 k-points): 18 s on 16 vCPUs (AMD EPYC).", "r²SCAN+rVV10 single point with independent-particle optics (10 atoms, 60 k-points, 30-point k-mesh for the optics, 113 bands, k·p interpolation between the k-points): 59 s on 4 vCPUs (AMD EPYC).", "r²SCAN+rVV10 single point with independent-particle optics (10 atoms, 60 k-points, 1 k-point for the optics, 40 empty bands): 33 s on 4 vCPUs (AMD EPYC).", "Together these used 11 vCPU-minutes."]}}